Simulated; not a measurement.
{"formula": "Cs2Na3InO4", "space_group": "P2_1/c", "property": "Bader charges", "method": {"name": "r²SCAN, with Bader's analysis of the density", "program": "our DFT code", "known_error": "In our tests on over 100 crystals, our DFT code's and VASP's mean charges of an element differed by 0.01 e in the median, and by about 0.3 e at most, in perchlorates, where our DFT code's match a calculation with all the electrons."}, "notes": ["A Bader charge is not an oxidation state: in a salt it's usually smaller, and in an alloy it also counts how the atoms share the space.", "Our own script averages the atoms' charges, and gives any maximum of the density on a bond between two like atoms of a non-metal or metalloid to those atoms.", "The remaining notes are on the crystal's structure and ground state.", "The gap in r²SCAN is typically 20 to 30% too narrow, by our tests."], "structure": {"cell": {"a": 6.347, "b": 10.177, "c": 12.49, "beta": 111.71}, "sites": [["Cs", "4e", 0.2171, 0.2285, 0.1085], ["Cs", "4e", 0.2226, 0.0025, 0.8642], ["Na", "4e", 0.111, 0.7451, 0.2006], ["Na", "4e", 0.1369, 0.0105, 0.4314], ["Na", "4e", 0.409, 0.5283, 0.7944], ["In", "4e", 0.3982, 0.7158, 0.0641], ["O", "4e", 0.2383, 0.5653, 0.1223], ["O", "4e", 0.2586, 0.1798, 0.3502], ["O", "4e", 0.2791, 0.6896, 0.8865], ["O", "4e", 0.287, 0.6075, 0.6085]], "relaxed_in": "r²SCAN", "starting_structure": "a calculated one from the Materials Project"}, "values": {"mean_charges_e": {"Cs": 0.78, "Na": 0.85, "In": 1.65, "O": -1.44}, "mean_basin_volumes_Å3": {"Cs": 34.1, "Na": 8.6, "In": 15.7, "O": 19.5}}, "ground_state": {"method": "r²SCAN", "program": "our DFT code", "energy_above_hull_meV_per_atom": 0, "magnetic_order": "none"}, "run_times": {"this_property": ["Our DFT code, r²SCAN single point with Bader charges (40 atoms, 60 k-points): 26 s on 16 vCPUs (AMD EPYC)."]}}